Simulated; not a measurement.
{"step": "CH3OH* → CH3* + OH*", "face": "IrAl(110)", "about": "Part of a network of reactions for the thermal atomic layer deposition of IrAl on itself. The slab was cut from the crystal at rev-vdW-DF2's lattice (a = 3.006 Å), and is 6.5 Å thick, with its lowest 50% of atoms held and Al and Ir outermost. In rev-vdW-DF2 it had the lowest surface energy, by only 1 to 3%, of 8 endings of 5 low-index faces that aren't polar, each in its smallest cell, at chemical potentials midway between those of the film's equilibria with its two neighbouring solids. In rev-vdW-DF2's tests of this slab with Cl, CO and an adatom, a finer k-mesh than the energies' moved an energy of adsorption by up to 0.04 eV (2.2%), a wider cell (where the site was the same) by 0.02 eV (1.0%), and more held layers by 0.08 eV (4.1%), where the percentages are of those energies' mean size.", "method": "Plane-wave PAW DFT in our DFT code. rev-vdW-DF2 made the structures and vibrations, from starts that learned potentials proposed, and r²SCAN+rVV10, optB88-vdW and RPBE are single points on those structures. optB88-vdW is close kin to rev-vdW-DF2, so their agreement shows little, and RPBE has no dispersion, so it binds large fragments too weakly. A star marks what is adsorbed. Each fragment is alone in its cell on a clean face, where a film that grows is crowded and rough. Energies are electronic, with no zero-point energy unless they say so. The slab is Al32Ir32, with its lowest 32 atoms held, in a cell of 1.02 nm² by 22.5 Å, with a dipole correction. Its k-mesh is 2×2 shifted for structures and 3×3 for energies, which are extrapolated from a Gaussian smearing of 0.2 eV. Each energy had a search for lower electronic states. rev-vdW-DF2's also tested for a magnet, and the other methods have spin only where it found one. Wavenumbers are with the slab held still, so by the reduced mass the stretch of a bond to one of its atoms is too low, by up to about half where that atom is much the lighter. Reactants and products are each at their lowest found, and apart, from runs that aren't among those timed here. Free molecules and solids were relaxed in rev-vdW-DF2 too, in cells and meshes of their own, and each method has one cutoff for them and the slab. Atoms count as bonded within 1.22 times the sum of their covalent radii plus 0.1 Å, and hollows of different stacking aren't told apart.", "search": "The learned potential PET-MAD began 36 scans and 80 guesses with the bonds half made, and refined the lowest. Another learned potential climbed from 32 copies of the lowest tops. DFT tried 4 of the lowest paths, and a lower one may exist. Moves between sites and conformers are taken to be faster than the step. One calculator jumped between all these structures, which is the likely cause of any warning on its trajectory's energy.", "known_errors": ["Against 15 barriers of small molecules on Ru, Rh, Ir and NiAl, derived from measurements (three are those of functionals that match molecular beams, one of them RPBE), the mean absolute error was 0.41 eV (46% of the mean size) in rev-vdW-DF2, 0.50 (55%) in r²SCAN+rVV10, 0.35 (39%) in optB88-vdW and 0.16 (18%) in RPBE. On average rev-vdW-DF2 put the 7 from the gas 0.56 eV (77%) too low, the 5 splittings on the surface 0.29 eV (31%) too low and the 3 recombinations 0.28 eV (22%) too high. In rev-vdW-DF2, 29 differences between them of over 0.2 eV (0.87 on average) were 58% off, and 86% had the right sign. So rev-vdW-DF2 missed our pass mark (0.2 eV and 25%, with differences under 50% off and 85% right in sign). RPBE met it. Trends between faces are barely tested. No measured case had a halogen, a precursor or a large ligand, or was on Mo or a silicide.", "A random 162 steps were searched again on PET-MAD alone, about three times as hard and from another seed. In rev-vdW-DF2 its top was over 0.1 eV lower (about 14% of a typical barrier) in 24, and that much higher in 11. Only 10 of the lower ones were converged saddles that lead to the products, and those were at most 0.5 eV lower.", "As a test of the program alone, VASP made r²SCAN+rVV10 single points on the same structures for 1099 steps of smaller fragments without spin. Its barriers differed from our DFT code's by a mean 0.004 eV (0.6% of their mean size), and by at most 0.03."], "outcome": "The top is a saddle that was converged on DFT's forces, with a negative curvature along its mode. DFT relaxations from its two sides gave the structures before and after it. Those could stop at 0.05 eV/Å, so either may be a shelf and no true minimum.", "top_above_the_reactants_eV": {"rev-vdW-DF2": 1.58, "r²SCAN+rVV10": 1.52, "optB88-vdW": 1.55, "RPBE": 1.71, "range": "0.19 eV, 12% of their mean size (0.06 eV without RPBE)"}, "top_above_the_free_molecule_eV": {"rev-vdW-DF2": 0.8, "r²SCAN+rVV10": 0.66, "optB88-vdW": 0.72, "RPBE": 1.46, "range": "0.80 eV, 88% of their mean size (0.14 eV without RPBE)", "signs": "agree"}, "reaction_energy_eV": {"rev-vdW-DF2": -0.57, "r²SCAN+rVV10": -0.67, "optB88-vdW": -0.56, "RPBE": -0.31, "range": "0.36 eV, 68% of their mean size (0.11 eV without RPBE)", "signs": "agree"}, "rates": {"about": "By transition-state theory, at kT/h over the highest in free energy of the top and the two sides, with no tunnelling, diffusion or count of equivalent paths. Where two fragments meet, a constant is per site, and is to be multiplied by both coverages. The adsorbate's atoms vibrate harmonically on a rigid slab, with imaginary modes and those under 50 cm⁻¹ raised to that, which understates the entropy of what is loosely bound.", "°C": [200, 300, 400], "forward": {"rev-vdW-DF2_zero_point_change_to_the_top_eV": -0.16, "rev-vdW-DF2_prefactor_over_the_top_at_300_°C_per_s": "1.5e+13", "log10_rate_constant_per_s": {"rev-vdW-DF2": [-2.0, 0.8, 2.7], "r²SCAN+rVV10": [-1.4, 1.2, 3.1], "optB88-vdW": [-1.7, 1.0, 2.9], "RPBE": [-3.5, -0.4, 1.7], "range": [2.1, 1.6, 1.4], "range_without_RPBE": [0.6, 0.4, 0.4]}}, "backward": {"rev-vdW-DF2_zero_point_change_to_the_top_eV": -0.06, "rev-vdW-DF2_prefactor_over_the_top_at_300_°C_per_s": "1.5e+13", "log10_rate_constant_per_s": {"rev-vdW-DF2": [-9.1, -5.2, -2.4], "r²SCAN+rVV10": [-9.6, -5.6, -2.7], "optB88-vdW": [-8.7, -4.9, -2.1], "RPBE": [-7.8, -4.1, -1.5], "range": [1.8, 1.5, 1.2], "range_without_RPBE": [0.9, 0.7, 0.6]}}, "from_the_gas": {"about": "Of an ideal gas that is trapped at every collision, and then either leaves or takes this step, on 15 sites a nm².", "collisions_per_site_and_s_at_10_Pa": [14000.0, 13000.0, 12000.0], "log10_chance_per_collision": {"rev-vdW-DF2": [-10.5, -9.0, -7.9], "r²SCAN+rVV10": [-9.0, -7.8, -6.9], "optB88-vdW": [-9.7, -8.4, -7.4], "RPBE": [-17.6, -14.9, -12.9], "range": [8.6, 7.1, 6.0], "range_without_RPBE": [1.5, 1.2, 1.0]}}}, "in_rev-vdW-DF2": {"apart": {"CH3OH*": "O to 1 Al", "CH3*": "C to 1 Ir", "OH*": "O to 2 Al and 1 Ir"}, "along_the_path": {"before": {"eV_against_the_top_on_the_structures_mesh": -1.6, "parting_C1–O5_Å": 1.46, "bonded": "O to 1 Al"}, "top": {"eV_against_the_top_on_the_structures_mesh": 0.0, "parting_C1–O5_Å": 2.2, "bonded": "O to 1 Al"}, "after": {"eV_against_the_top_on_the_structures_mesh": -2.09, "parting_C1–O5_Å": 3.15, "bonded": "C to 1 Ir; O to 1 Al and 1 Ir"}}, "at_the_top": {"bonds_to_the_slab_Å": {"O5–Al(s)": [1.88]}, "own_bonds_Å": {"C1–H2": 1.09, "C1–H3": 1.09, "C1–H4": 1.09, "O5–H6": 0.99}, "bader_charge_e": -0.49, "bader_charges_e": {"C1": -0.03, "H2": 0.06, "H3": 0.07, "H4": 0.07, "O5": -1.2, "H6": 0.54}, "work_function_eV": {"clean": 5.22, "with_it": 4.55}, "moment_of_the_cell_μB": 0.35, "largest_move_of_a_slab_atom_Å": 0.13, "wavenumbers_cm-1": "418i 48 68 110 163 188 384 494 631 656 709 881 1355 1364 3006 3169 3200 3460", "structure_Å": "C1 0.00 0.00 2.85; H2 0.55 0.79 3.35; H3 0.58 -0.79 2.38; H4 -1.02 -0.23 3.17; O5 -0.81 1.55 1.52; H6 -0.93 2.39 2.04; Al(s) 0.32 1.77 0.03"}}, "notes": ["No barrier was sought between the gas and its adsorbed state."], "run_times": ["a search for a fragment's poses with the learned potential PET-MAD (70 atoms): 133 s on 16 vCPUs (AMD EPYC).", "a search for a step's saddles with the learned potential PET-MAD (70 atoms): 2,329 s on 16 vCPUs (AMD EPYC).", "rev-vdW-DF2 search for a saddle and its ends in our DFT code, with the learned potential PET-MAD choosing the steps, 2 runs (70 atoms): 305 to 426 s each on 16 vCPUs (AMD EPYC).", "rev-vdW-DF2 relaxation of a slab in our DFT code (64 atoms): 18 s on 16 vCPUs (AMD EPYC).", "rev-vdW-DF2 single point on a slab in our DFT code, with a search for lower electronic states, 3 runs (64 to 70 atoms): 18 to 509 s each on 16 vCPUs (AMD EPYC).", "r²SCAN+rVV10 single point on a slab in our DFT code, with a search for lower electronic states, 2 runs (64 to 70 atoms): 67 to 285 s each on 16 vCPUs (AMD EPYC, Intel Xeon).", "optB88-vdW single point on a slab in our DFT code, with a search for lower electronic states, 2 runs (64 to 70 atoms): 24 to 200 s each on 16 vCPUs (AMD EPYC, Intel Xeon).", "RPBE single point on a slab in our DFT code, with a search for lower electronic states, 2 runs (64 to 70 atoms): 18 to 152 s each on 16 vCPUs (AMD EPYC, Intel Xeon).", "searches for saddles and their ends with a learned potential, and not DFT (70 atoms): 21 s on one shared H100.", "rev-vdW-DF2 force constants of an adsorbate by finite differences in our DFT code (70 atoms): 338 s on 16 vCPUs (AMD EPYC)."]}